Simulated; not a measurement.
{"series": "Selective deposition: a molecule's loss from a layer of triazole [1,2,4-triazole] on bare Cu(111), by each co-reactant", "what_changes": "the co-reactant", "about": "These values are gathered from the members' own records, and the series may have further members that aren't given here. A pair of members is compared in the methods that have both. The methods disagree on it if two put it in opposite orders, each by more than any stated margin, and it's otherwise too close to tell if one is within that margin. Signs are counted likewise. A percentage is null where the mean size is within the margin. Agreement between methods doesn't show that they're right.", "quantities": [{"quantity": "the energy of the fastest reaction's top, from the reactants, in eV", "methods_and_checks": ["Each member is the first loss from one small, full layer, of a molecule from its better-held half (or of the nearest pairs, for a disulfide). A molecule's going back as it came is left out of the losses by heat. Which sorts were searched depends on what lies near those molecules, such as a proton of the face's, so a difference between members may be their packings' doing. A lower path, or another reaction altogether, may exist. Plane-wave PAW DFT on slabs in the DFT code. Learned potentials proposed the structures, r²SCAN+rVV10 converged them, and any other method is a single point on those. Energies have no zero-point terms. The fastest of the searched reactions is taken for each member, by transition-state theory at 250 °C and 10 Pa, so its sort can change along the series. No rate can exceed the gas's collisions with a site. A star marks what is bound to the surface, and an amorphous face is one small patch, whose sites may not be typical. A product can fall back until its by-product leaves, or until a further step uses it up, which is assumed to take a second. An H atom that splits off an arriving molecule on a metal is assumed not to return. This method's transition states missed our check against measurements: r²SCAN+rVV10 put 18 of 19, mostly of small molecules on silicon and metals, lower against the gas than experiments do, and was off by 0.38 eV on average (76% of their mean size, or 3.7 decades in a rate at 250 °C), and rev-vdW-DF2 by 0.30 eV (59%). A second check judged r²SCAN+rVV10's mean errors by pass marks that we fixed beforehand. Its measurements are mostly of small molecules, and its desorptions mostly of weakly bound ones, near 200 K. The 55 free-energy barriers to desorption from metals were 22% off, mostly too high, which passes, but is no better than guessing one value for all (rev-vdW-DF2 was 30% off, mostly too low, and misses). Without Au and Ag r²SCAN+rVV10's error is 32%, which would miss. The 31 on bare oxides and graphite were 18% off, which passes (rev-vdW-DF2 was 29% off, and misses). The 20 prefactors of desorption were 1.5 decades off, mostly too high, which only just passes, but is no better than guessing one value for all. The 16 free-energy barriers to a first reaction on metals were 26% off, mostly too low, which misses (rev-vdW-DF2 was 26% off, mostly too low, and misses). The 14 free-energy barriers to a layer's decomposition on metals were 51% off, mostly too high, which misses, and is no better than guessing one value for all (rev-vdW-DF2 was 50% off, and misses). The worst was four times too high, in a perfect layer that left its fragments no free site, and 3 more layers gave no value. The 10 chances that a precursor reacts at a collision were 4.2 decades off, too high in 8, which misses, and is no better than guessing one value for all (rev-vdW-DF2 was 4.0 decades off, too high in 8, and misses). About half of those references are our estimates from the dose that saturates a face, whereas the calculation is for its best site. The 12 chances that H₂ or CH₄ reacts at a collision with a metal were 1.6 decades off, too high in 12, which passes (rev-vdW-DF2 was 1.0 decades off, too high in 10, and passes). The 43 full layers' densities were 27% off, which misses. On metals the outcome was right for 42 of 43 molecules that react on heating, and 18 of 27 that leave whole, which misses. Another 5 of its slowest cases hadn't ended. No rate was checked for a precursor of Mo, Ru or Hf, on a native oxide, or for any precursor on a layer. These are calculated steps on ideal slabs, and no forecast of whether or where a film grows, even where the methods agree. A rule that we built on such steps called 22 of 50 published cases of selective deposition rightly (44%), where always saying “no selectivity” gets 25."], "members": [{"member": "H₂ [hydrogen]", "note": "C₂H₂N₃* + H₂ → triazole + H*. Another proposed path, which might be lower, came to nothing in DFT. A stretch of its way has no located saddle, and a higher one may lie there. Its top has no imaginary vibration among the atoms that were moved, so it's very flat, or needs more of the face to move. Where a top has no imaginary vibration, its softest one is taken as the reaction's. Its cell is the wider one. The layer is crowded, in that its weakest molecule gains 0.3 eV less than a lone one in r²SCAN+rVV10. Any one molecule's loss can relieve that, so a fast loss may only thin the layer. ", "r²SCAN+rVV10": 0.9, "rev-vdW-DF2": 0.95, "optB88-vdW": 0.96}, {"member": "H₂O [water]", "note": "C₂H₂N₃* + H₂O → triazole + OH*. Its top is no saddle, but a structure on the way that stands in for one, so it's rough. An estimate of a top's vibrations is raised by 0.13 eV at 500 K, which is the median excess of the calculated ones in like losses. In r²SCAN+rVV10 its products lie 0.68 eV above that top, which can matter more to its rate. Its cell is the wider one. The face has rearranged under the bound molecule, in that 2 of its Cu–N bonds parted. The binding includes that, and no barrier to it was searched for. The layer is crowded, in that its weakest molecule gains 0.3 eV less than a lone one in r²SCAN+rVV10. Any one molecule's loss can relieve that, so a fast loss may only thin the layer.", "r²SCAN+rVV10": -0.04, "rev-vdW-DF2": 0.09, "optB88-vdW": 0.03}], "agreement": {"margin": 0.03, "all methods": {"on_each_member's_sign": {"agree": 1, "disagree": 1}, "on_each_pair's_order": {"agree": 1, "disagree": 0}}, "rev-vdW-DF2 against r²SCAN+rVV10": {"on_each_member's_sign": {"agree": 1, "disagree": 1}, "on_each_pair's_order": {"agree": 1, "disagree": 0}, "mean_difference": 0.09, "mean_absolute_difference_as_percent_of_the_mean_size": 19.1, "mean_absolute_difference_in_changes_between_members_as_percent_of_their_mean_size": 8.5}, "optB88-vdW against r²SCAN+rVV10": {"on_each_member's_sign": {"agree": 1, "disagree": 0, "too_close_to_tell": 1}, "on_each_pair's_order": {"agree": 1, "disagree": 0}, "mean_difference": 0.065, "mean_absolute_difference_as_percent_of_the_mean_size": 13.8, "mean_absolute_difference_in_changes_between_members_as_percent_of_their_mean_size": 1.1}}}, {"quantity": "the fastest reaction's effective free-energy barrier G at 250 °C and 10 Pa, in eV, such that its rate for a site is (kT/h) exp(−G/kT)", "methods_and_checks": ["Each member is the first loss from one small, full layer, of a molecule from its better-held half (or of the nearest pairs, for a disulfide). A molecule's going back as it came is left out of the losses by heat. Which sorts were searched depends on what lies near those molecules, such as a proton of the face's, so a difference between members may be their packings' doing. A lower path, or another reaction altogether, may exist. Plane-wave PAW DFT on slabs in the DFT code. Learned potentials proposed the structures, r²SCAN+rVV10 converged them, and any other method is a single point on those. Energies have no zero-point terms. The fastest of the searched reactions is taken for each member, by transition-state theory at 250 °C and 10 Pa, so its sort can change along the series. No rate can exceed the gas's collisions with a site. A star marks what is bound to the surface, and an amorphous face is one small patch, whose sites may not be typical. A product can fall back until its by-product leaves, or until a further step uses it up, which is assumed to take a second. An H atom that splits off an arriving molecule on a metal is assumed not to return. This method's transition states missed our check against measurements: r²SCAN+rVV10 put 18 of 19, mostly of small molecules on silicon and metals, lower against the gas than experiments do, and was off by 0.38 eV on average (76% of their mean size, or 3.7 decades in a rate at 250 °C), and rev-vdW-DF2 by 0.30 eV (59%). A second check judged r²SCAN+rVV10's mean errors by pass marks that we fixed beforehand. Its measurements are mostly of small molecules, and its desorptions mostly of weakly bound ones, near 200 K. The 55 free-energy barriers to desorption from metals were 22% off, mostly too high, which passes, but is no better than guessing one value for all (rev-vdW-DF2 was 30% off, mostly too low, and misses). Without Au and Ag r²SCAN+rVV10's error is 32%, which would miss. The 31 on bare oxides and graphite were 18% off, which passes (rev-vdW-DF2 was 29% off, and misses). The 20 prefactors of desorption were 1.5 decades off, mostly too high, which only just passes, but is no better than guessing one value for all. The 16 free-energy barriers to a first reaction on metals were 26% off, mostly too low, which misses (rev-vdW-DF2 was 26% off, mostly too low, and misses). The 14 free-energy barriers to a layer's decomposition on metals were 51% off, mostly too high, which misses, and is no better than guessing one value for all (rev-vdW-DF2 was 50% off, and misses). The worst was four times too high, in a perfect layer that left its fragments no free site, and 3 more layers gave no value. The 10 chances that a precursor reacts at a collision were 4.2 decades off, too high in 8, which misses, and is no better than guessing one value for all (rev-vdW-DF2 was 4.0 decades off, too high in 8, and misses). About half of those references are our estimates from the dose that saturates a face, whereas the calculation is for its best site. The 12 chances that H₂ or CH₄ reacts at a collision with a metal were 1.6 decades off, too high in 12, which passes (rev-vdW-DF2 was 1.0 decades off, too high in 10, and passes). The 43 full layers' densities were 27% off, which misses. On metals the outcome was right for 42 of 43 molecules that react on heating, and 18 of 27 that leave whole, which misses. Another 5 of its slowest cases hadn't ended. No rate was checked for a precursor of Mo, Ru or Hf, on a native oxide, or for any precursor on a layer. These are calculated steps on ideal slabs, and no forecast of whether or where a film grows, even where the methods agree. A rule that we built on such steps called 22 of 50 published cases of selective deposition rightly (44%), where always saying “no selectivity” gets 25."], "members": [{"member": "H₂ [hydrogen]", "note": "C₂H₂N₃* + H₂ → triazole + H*. Another proposed path, which might be lower, came to nothing in DFT. A stretch of its way has no located saddle, and a higher one may lie there. Its top has no imaginary vibration among the atoms that were moved, so it's very flat, or needs more of the face to move. Where a top has no imaginary vibration, its softest one is taken as the reaction's. In r²SCAN+rVV10 that rate is 10^-6.6 s⁻¹. Its cell is the wider one. The layer is crowded, in that its weakest molecule gains 0.3 eV less than a lone one in r²SCAN+rVV10. Any one molecule's loss can relieve that, so a fast loss may only thin the layer. ", "r²SCAN+rVV10": 2.04, "rev-vdW-DF2": 2.09, "optB88-vdW": 2.09}, {"member": "H₂O [water]", "note": "C₂H₂N₃* + H₂O → triazole + OH*. Its top is no saddle, but a structure on the way that stands in for one, so it's rough. An estimate of a top's vibrations is raised by 0.13 eV at 500 K, which is the median excess of the calculated ones in like losses. In r²SCAN+rVV10 its products lie 0.68 eV above that top, which can matter more to its rate. In r²SCAN+rVV10 that rate is 10^0.4 s⁻¹. Its cell is the wider one. The face has rearranged under the bound molecule, in that 2 of its Cu–N bonds parted. The binding includes that, and no barrier to it was searched for. The layer is crowded, in that its weakest molecule gains 0.3 eV less than a lone one in r²SCAN+rVV10. Any one molecule's loss can relieve that, so a fast loss may only thin the layer.", "r²SCAN+rVV10": 1.31, "rev-vdW-DF2": 1.32, "optB88-vdW": 1.28}], "agreement": {"margin": 0.05, "all methods": {"on_each_member's_sign": {"agree": 2, "disagree": 0}, "on_each_pair's_order": {"agree": 1, "disagree": 0}}, "rev-vdW-DF2 against r²SCAN+rVV10": {"on_each_member's_sign": {"agree": 2, "disagree": 0}, "on_each_pair's_order": {"agree": 1, "disagree": 0}, "mean_difference": 0.03, "mean_absolute_difference_as_percent_of_the_mean_size": 1.8, "mean_absolute_difference_in_changes_between_members_as_percent_of_their_mean_size": 5.5}, "optB88-vdW against r²SCAN+rVV10": {"on_each_member's_sign": {"agree": 2, "disagree": 0}, "on_each_pair's_order": {"agree": 1, "disagree": 0}, "mean_difference": 0.01, "mean_absolute_difference_as_percent_of_the_mean_size": 2.4, "mean_absolute_difference_in_changes_between_members_as_percent_of_their_mean_size": 11.0}}}]}